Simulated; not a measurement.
{"formula": "Ce2Y3PuS6", "space_group": "C2/m", "property": "magnetic ground state among collinear orders", "method": {"name": "r²SCAN", "program": "dft", "known_error": "On compounds of Ce, Yb and the actinides in our tests, it told rightly whether a magnet has a net moment or is an antiferromagnet in 29 of 41, and gave moments to 30 of 43 that have no magnetic order."}, "notes": ["The moments are spins alone, and a site's is that within a sphere whose radius is about 0.4 of its atom's shortest bond.", "The values with spin–orbit coupling rest on a further run, with no atom moved and the spins started along c. All the others leave it out. A small change in Ce's spin doesn't show that the coupling matters little.", "The polarisation is averaged over about 0.1 eV.", "r²SCAN leaves the 4f electron of trivalent Ce at the Fermi level, which can make an insulator a metal. A partly filled 4f shell has several states in r²SCAN, and a calculation can end in one that is up to 0.1 eV per atom above the lowest.", "A partly filled 5f shell has several states in r²SCAN, and a calculation can end in one that is up to 0.1 eV per atom above the lowest, with another gap and another ranking of the magnetic orders. In our tests, r²SCAN's volumes for metals with moments on plutonium ran from 6% too small to 10% too large.", "The moments on plutonium are the spins alone, without the orbital moment, which opposes the spin and is usually as large or larger. The real moments on plutonium, and their order, may be quite different, and in many such metals they vanish. With five 5f electrons plutonium's real moment is about 1 μB at most, and with six it is zero, so a larger spin here doesn't mean a larger real moment.", "DFT can miss strong correlation in the 5f bands of plutonium, so the real states at the Fermi level may be quite different.", "r²SCAN can give a metal moments that are too large, or that the real one lacks, and can choose the wrong order.", "The moment on Ce is the spin alone, without the orbital moment, which opposes the spin and is usually larger."], "caution": "Some of these results are doubtful; see the notes after them.", "structure": {"cell": {"a": 17.448, "b": 3.952, "c": 8.036, "beta": 104.3}, "sites": [["Ce", "4i", 0.3344, 0, 0.1683], ["Y", "2a", 0, 0, 0], ["Y", "4i", 0.3331, 0, 0.6664], ["Pu", "2c", 0, 0, 0.5], ["S", "4i", 0.1634, 0, 0.0919], ["S", "4i", 0.1684, 0, 0.5729], ["S", "4i", 0.4958, 0, 0.7541]], "relaxed_in": "r²SCAN", "starting_structure": "a calculated one from the Alexandria database"}, "values": {"magnetic_order": "ferromagnetic", "kind_of_order_is_decided_in_this_method": true, "net_moment_μB_per_formula_unit": 7.93, "magnetisation_T": 0.34, "site_moments_μB": {"Ce": 1.0, "Pu": 5.07}, "spin_polarisation_at_fermi_level_percent": 23, "with_spin_orbit": {"sizes_of_spin_moments_μB": {"Ce": 0.97, "Pu": 4.84}, "net_spin_moment_μB_per_formula_unit": 7.65}, "without_it_on_the_same_k_points": {"sizes_of_spin_moments_μB": {"Ce": 1.01, "Pu": 5.06}, "net_spin_moment_μB_per_formula_unit": 7.93}, "list_of_orders": [{"order": "parallel spins with another filling of the orbitals", "energy_meV_per_magnetic_atom": -29}, {"order": "spins opposed in none of the Pu–Pu pairs at 3.95 Å, half of the Ce–Ce pairs at 4.00 Å and all at 6.82 Å", "energy_meV_per_magnetic_atom": -12.1}, {"order": "spins opposed in all of the Pu–Pu pairs at 3.95 Å, half of the Ce–Ce pairs at 4.00 Å, all at 6.82 Å and none of the Ce–Pu pairs at 6.89 Å", "energy_meV_per_magnetic_atom": -6.1}, {"order": "parallel spins", "energy_meV_per_magnetic_atom": 0}, {"order": "Ce opposed to Pu (spins opposed in none of the Pu–Pu pairs at 3.95 Å, none of the Ce–Ce pairs at 4.00 Å, none at 6.82 Å and all of the Ce–Pu pairs at 6.89 Å)", "energy_meV_per_magnetic_atom": 9.0}]}, "ground_state": {"method": "r²SCAN", "program": "dft", "energy_above_hull_meV_per_atom": 3}, "notes_on_the_results": {"notes": ["By their coarse meshes of k-points, the list's energies can be several meV off.", "This is the lowest state found from 14 collinear starts. The list's distances and energies, per Ce or Pu atom, are from rougher runs with fewer k-points, on the structure relaxed from parallel spins. With the two compared states relaxed and with the full k-points, the best other state (spins opposed in none of the Pu–Pu pairs at 3.95 Å, none of Ce–Ce at 4.00 Å and half at 6.82 Å) lies 8.2 meV per Ce or Pu atom higher. The list leaves out further states, from −5.2 up."]}}